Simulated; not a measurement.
{"formula": "IrSi", "space_group": "Pnma", "property": "lattice thermal conductivity", "of": {"temperature_K": 600}, "method": {"name": "the phonons' Boltzmann equation by relaxation times, with three-phonon and isotope scattering but none by electrons, and wave-like tunnelling between branches, on forces from r²SCAN", "program": "The DFT code and phono3py 4.13, with our own scripts for the force constants", "known_error": "In our tests near 300 K, some in PBEsol, crystals that were too anharmonic for this method or had imaginary modes came out at 0.3 to 4 times the measured value."}, "notes": ["As calculated, the crystal has no gap, or one of under 0.1 eV. Heat that electrons carry, which is most of a good metal's, is left out, and so is their scattering of phonons.", "Wavevectors q are in the reciprocal axes of the conventional cell.", "The values leave out spin–orbit coupling."], "caution": "Some of these results are doubtful; see the notes after them.", "values": {"conductivity_W_per_m_K": null}, "structure": {"cell": {"a": 5.542, "b": 3.251, "c": 6.272}, "sites": [["Ir", "4c", 0.0013, 0.25, 0.2053], ["Si", "4c", 0.1813, 0.25, 0.5631]], "relaxed_in": "r²SCAN", "starting_structure": "a measured one from the Crystallography Open Database"}, "ground_state": {"method": "r²SCAN", "program": "dft", "energy_above_hull_meV_per_atom": 0, "magnetic_order": "none"}, "notes_on_the_results": {"notes": ["The conductivity isn't settled, since the fitted force constants give imaginary phonons, among them one of 20i cm⁻¹ at q = (1/4, 1/4, 1/4) (in the Brillouin zone of Pnma), with 91% of its kinetic energy on Ir, so the crystal may be unstable at 0 K in this method, though the fit's error can be as large in a soft mode.", "With the imaginary modes simply left out, phono3py gives 2.0 W/(m K) at 600 K, as a mean over directions, with principal values from 1.2 to 3.1. That is by relaxation times and tunnelling, and without four-phonon scattering. It may be far off, and counts as no value. In our test in DFT, five real crystals with modes of up to 110i cm⁻¹ came out at 0.3 to 1.9 times their measured conductivities.", "A separate calculation of its harmonic spectrum, by frozen waves, found no imaginary mode at its own wavevectors.", "The remaining notes are on the crystal's structure and ground state.", "Learned potentials relaxed some other structures of this formula and put them higher, and DFT didn't calculate them, so one may still be lower."]}, "run_times": {"this_property": ["Drawing of randomly displaced supercells: 2 s on 4 vCPUs (AMD EPYC).", "r²SCAN single point, 144 runs: from 8 s (24 atoms, 48 k-points) to 69 s (40 atoms, 4×4×4 k-mesh) on 16 vCPUs, summing to 70 min.", "phono3py, harmonic phonons, after a fit of force constants to given forces (8 atoms, 1,377 q-points): 16 s on 16 vCPUs (AMD EPYC).", "phono3py, phonon Boltzmann transport by relaxation times with three-phonon scattering, after a fit of force constants to given forces (8 atoms, 1,377 q-points): 2.8 min on 16 vCPUs (AMD EPYC).", "Together these used 19 vCPU-hours."]}}